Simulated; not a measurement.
{"series": "Capture at the levels of C_O–Sc_Hf in Hf₀.₅Zr₀.₅O₂ in hafnia's polar orthorhombic form, with Hf and Zr in alternate (001) planes", "what_changes": "the charge", "about": "These values are gathered from the members' own records, and the series may have further members that aren't given here. A pair of members is compared in the methods that have both. The methods disagree on it if two put it in opposite orders, each by more than any stated margin, and it's otherwise too close to tell if one is within that margin. Signs are counted likewise. A percentage is null where the mean size is within the margin. Agreement between methods doesn't show that they're right.", "quantities": [{"quantity": "the level above the valence band, in eV", "methods_and_checks": ["DFT, in supercells of 120 to 224 sites, with the screened hybrid HSE06, r²SCAN with 1/ε∞ of exact exchange (DD-r²SCAN), the middle-range hybrid HISS and plain r²SCAN. Each has its own band edges and its own curves, along the line between the two charges' minima. A small v is a vacancy. HSE06's levels passed their lab check, missing 55 measured ones, mostly in Si, Ge and GaN, by 0.13 eV on average (10% of the gap), while HISS's and r²SCAN's failed it. HSE06's differences within a host missed by 0.14 eV, nearly their own mean size, its only three in oxides were about 0.4 eV too shallow, and no gate oxide or silicon nitride was checked."], "members": [{"member": "(0/-1)", "note": "It lies on site 2 of O's 4 kinds (2 Hf and 1 Zr at a mean 2.11 Å in the crystal). 0 is never the stable charge.", "HSE06": 3.21, "DD-r²SCAN": 3.65, "HISS": 3.88, "r²SCAN": 2.47}, {"member": "(-2/-3)", "note": "Its own record has further notes.", "HSE06": 3.32, "DD-r²SCAN": 3.79, "HISS": 4.08, "r²SCAN": 2.6}], "agreement": {"margin": 0.03, "all methods": {"on_each_member's_sign": {"disagree": 0}, "on_each_pair's_order": {"disagree": 0}}, "DD-r²SCAN against HSE06": {"on_each_member's_sign": {"disagree": 0}, "on_each_pair's_order": {"disagree": 0}, "mean_difference": 0.455, "mean_absolute_difference_as_percent_of_the_mean_size": 13.9, "mean_absolute_difference_in_changes_between_members_as_percent_of_their_mean_size": 27.3}, "HISS against HSE06": {"on_each_member's_sign": {"disagree": 0}, "on_each_pair's_order": {"disagree": 0}, "mean_difference": 0.715, "mean_absolute_difference_as_percent_of_the_mean_size": 21.9, "mean_absolute_difference_in_changes_between_members_as_percent_of_their_mean_size": 81.8}, "r²SCAN against HSE06": {"on_each_member's_sign": {"disagree": 0}, "on_each_pair's_order": {"disagree": 0}, "mean_difference": -0.73, "mean_absolute_difference_as_percent_of_the_mean_size": 22.4, "mean_absolute_difference_in_changes_between_members_as_percent_of_their_mean_size": 18.2}}}, {"quantity": "the mean of the two charges' relaxation energies, in eV", "methods_and_checks": ["DFT, in supercells of 120 to 224 sites, with the screened hybrid HSE06, r²SCAN with 1/ε∞ of exact exchange (DD-r²SCAN), the middle-range hybrid HISS and plain r²SCAN. Each has its own band edges and its own curves, along the line between the two charges' minima. A small v is a vacancy. These missed their lab check: 20 in HSE06, mostly in GaN, were too large by 0.17 eV on average (53% of their mean), as an offset and not a factor, though changes within a host were good to 28%."], "members": [{"member": "(0/-1)", "note": "It lies on site 2 of O's 4 kinds (2 Hf and 1 Zr at a mean 2.11 Å in the crystal). 0 is never the stable charge.", "HSE06": 1.13, "HISS": 1.21, "r²SCAN": 1.07}, {"member": "(-2/-3)", "note": "Its own record has further notes.", "HSE06": 0.99, "DD-r²SCAN": 1.01, "HISS": 1.06, "r²SCAN": 0.92}]}, {"quantity": "the classical barrier to capturing an electron, in eV, where the level is in the gap and the curves give one under 2.5", "methods_and_checks": ["DFT, in supercells of 120 to 224 sites, with the screened hybrid HSE06, r²SCAN with 1/ε∞ of exact exchange (DD-r²SCAN), the middle-range hybrid HISS and plain r²SCAN. Each has its own band edges and its own curves, along the line between the two charges' minima. A small v is a vacancy. These missed their lab check: half of 16 in HSE06 were 0.12 to 2.3 eV where the measured activation energy is under 0.09, so a high one doesn't show that the real capture is slow."], "members": [{"member": "(0/-1)", "note": "It lies on site 2 of O's 4 kinds (2 Hf and 1 Zr at a mean 2.11 Å in the crystal). 0 is never the stable charge."}, {"member": "(-2/-3)", "note": "Its own record has further notes."}]}, {"quantity": "the classical barrier to capturing a hole, in eV, where the level is in the gap and the curves give one under 2.5", "methods_and_checks": ["DFT, in supercells of 120 to 224 sites, with the screened hybrid HSE06, r²SCAN with 1/ε∞ of exact exchange (DD-r²SCAN), the middle-range hybrid HISS and plain r²SCAN. Each has its own band edges and its own curves, along the line between the two charges' minima. A small v is a vacancy. These missed their lab check: half of 16 in HSE06 were 0.12 to 2.3 eV where the measured activation energy is under 0.09, so a high one doesn't show that the real capture is slow."], "members": [{"member": "(0/-1)", "note": "It lies on site 2 of O's 4 kinds (2 Hf and 1 Zr at a mean 2.11 Å in the crystal). 0 is never the stable charge."}, {"member": "(-2/-3)", "note": "Its own record has further notes. HSE06's, DD-r²SCAN's, HISS's and r²SCAN's rest on an extended curve."}]}]}